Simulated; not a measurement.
{"formula": "Sc5As2Te2", "space_group": "Cmce", "property": "orbital make-up of the electronic states", "method": {"name": "r²SCAN, with Löwdin's projections of the states", "program": "our DFT code", "known_error": "In our tests on 61 crystals, our DFT code and VASP agreed within 0.05 eV on a centre and 1 point on a share nine times in ten, but another choice of orbitals often changes a share by 10 to 60% of itself, and typically moves a centre by 0.1 eV, or by 0.3 for an early metal's d and 0.7 for a metal's p."}, "notes": ["Our DFT code projects the states on free atoms' orbitals, made orthogonal by Löwdin's method, and our own script averages over energy, so counts and shares are approximate.", "A shell's centre is the mean energy of the middle 80% of its filled states, over all its element's atoms, and its marks are the means around their 10% and 90% points. Its count includes its share of the bonds, so a formally empty shell has one too.", "Energies are from the Fermi level, and states are counted down to −17 eV. A shell may have gaps between its marks, so its centre is a mean and needn't be a level. Weight in a distant band can pull a mark far out, and the centre too.", "Densities of states are of both spins, and are converged to about 5%, except beside narrow peaks and in dips. Those at the Fermi level are averaged over about 0.1 eV, so beside a steep edge they take in its tail.", "The rest of the states lies in shells that aren't named, such as most elements' outer s, or in no orbital, as between the atoms. Most metals' empty p shells aren't projected on, so their neighbours' counts and shares take in part of that weight.", "The d shell of Sc is wide enough to take in part of the neighbours' states, so its weight in the filled states and at the Fermi level can be too high.", "These states are calculated without spin–orbit coupling, which would split Te 5p.", "The remaining notes are on the crystal's structure and ground state.", "r²SCAN can give a metal moments that are too large, or that the real one lacks, and can choose the wrong order."], "values": {"filled_shells": {"Sc 3d": {"electrons_per_atom": 2.0, "centre_eV": -2.28, "lower_mark_eV": -7.0, "upper_mark_eV": -0.2}, "As 4s": {"electrons_per_atom": 1.6, "centre_eV": -11.78, "lower_mark_eV": -12.4, "upper_mark_eV": -10.3}, "As 4p": {"electrons_per_atom": 4.0, "centre_eV": -3.83, "lower_mark_eV": -5.6, "upper_mark_eV": -2.3}, "Te 5s": {"electrons_per_atom": 1.7, "centre_eV": -12.72, "lower_mark_eV": -13.2, "upper_mark_eV": -11.6}, "Te 5p": {"electrons_per_atom": 4.6, "centre_eV": -4.4, "lower_mark_eV": -5.9, "upper_mark_eV": -2.9}}, "states_at_the_fermi_level_per_eV_per_atom": 0.48, "mean_states_per_eV_per_atom_in_ranges_from_the_fermi_level": {"−1.5 to 0 eV": 0.37, "−0.3 to 0 eV": 0.66, "0 to 0.3 eV": 0.66, "0 to 1.5 eV": 0.86}, "shares_at_the_fermi_level_percent": {"Sc 3d": 85, "As 4p": 3, "Te 5p": 2, "the rest": 9}, "states_at_the_fermi_level_per_eV_per_atom_of_its_element": {"Sc 3d": 0.74, "As 4s": 0.009, "As 4p": 0.061, "Te 5s": 0.003, "Te 5p": 0.041}}, "structure": {"cell": {"a": 14.219, "b": 7.445, "c": 7.446}, "sites": [["Sc", "4a", 0, 0, 0], ["Sc", "16g", 0.1218, 0.151, 0.3455], ["As", "8f", 0, 0.1498, 0.6468], ["Te", "8d", 0.2033, 0, 0]], "relaxed_in": "r²SCAN", "starting_structure": "a calculated one from the Alexandria database"}, "ground_state": {"method": "r²SCAN", "program": "our DFT code", "energy_above_hull_meV_per_atom": 109, "magnetic_order": "antiferromagnetic"}, "notes_on_the_results": {"notes": ["Within 1.5 eV of the Fermi level the density of states, per eV and atom and averaged over about 0.1 eV, is highest (1.15) at the upper end of that range. Unaveraged, it is under 0.002, as in a gap or a very light band, from about −1.17 to −0.82 eV."]}, "run_times": {"this_property": ["Our DFT code, r²SCAN single point with density of states (36 atoms, 75 k-points, 405-point k-mesh for the density of states, spin-polarised): 5.9 min on 16 vCPUs (AMD EPYC)."]}}